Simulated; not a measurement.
{"formula": "Hf4CuSi4", "space_group": "C2/m", "property": "surface energy and work function", "of": {"face": "(0 0 1)", "termination": "HfSi, with HfSi at 1.87 Å and Cu at 3.11 Å beneath it as cut"}, "method": {"name": "r²SCAN on a slab", "program": "dft", "known_error": "In our r²SCAN tests, work functions were 0.2 eV too low on average and up to 0.7 (37 faces of 16 crystals), and five elements' mean surface energies within 21% of measurement; compounds' are untested."}, "notes": ["The surface stress is rough: in our test on one face of a metal, it went from 0.8 to 1.9 N/m with the mesh and the thickness.", "The slab is bare and stoichiometric. A learned potential (PET-OMat) chose its cut and starting positions, from which r²SCAN relaxed it. A reconstruction may have been missed, and no other thickness was tried.", "The values leave out spin–orbit coupling."], "values": {"surface_energy_J_per_m2": 2.0, "work_function_eV": 3.72, "tensile_surface_stress_averaged_over_directions_N_per_m": 2.0, "outer_atoms_move_out_from_slab_middle_A": {"Hf": -0.11, "Si": 0.1}}, "structure": {"cell": {"a": 9.683, "b": 3.735, "c": 8.621, "beta": 109.67}, "sites": [["Hf", "4i", 0.1083, 0, 0.3799], ["Hf", "4i", 0.2456, 0, 0.8422], ["Cu", "2a", 0, 0, 0], ["Si", "4i", 0.3859, 0, 0.3865], ["Si", "4i", 0.4627, 0, 0.1487]], "relaxed_in": "r²SCAN", "starting_structure": "a measured one from the Crystallography Open Database", "slab": {"atoms": 18, "thickness_A": 16.2, "surface_cell": {"a": 3.74, "b": 5.19, "gamma": 111.1}}}, "ground_state": {"method": "r²SCAN", "program": "dft", "energy_above_hull_meV_per_atom": 0, "magnetic_order": "none"}, "notes_on_the_results": {"notes": ["The cut breaks 22.1 Hf–Si (2.73 Å), 16.6 Hf–Hf (3.39 to 3.41 Å) and 5.5 Si–Si (2.41 Å) bonds per nm², for the two new faces together.", "Another cut of this face gives 2.0 J/m²."]}, "run_times": {"this_property": ["The learned potential PET-OMat, first guess at the structure, which DFT may not use (9 atoms): 9 s on 4 vCPUs (Intel Xeon).", "The learned potential PET-OMat, screening and relaxations of candidate slabs, 4 runs (at most 112 atoms): from 45 s (1 face) to 2.3 min (15 faces) on 16 vCPUs, summing to 4.7 min.", "r²SCAN relaxation in a fixed cell (45 atoms, 28 k-points, cell with vacuum, 5 steps): 56 s on 16 vCPUs (AMD EPYC).", "r²SCAN single point, 3 runs: from 64 s (9 atoms, 1,485 k-points) to 81 s (45 atoms, 55 k-points, cell with vacuum) on 16 vCPUs, summing to 3.5 min.", "r²SCAN relaxation in a fixed cell, 3 runs (cell with vacuum): from 30 s (18 atoms, 100 k-points, 5 steps) to 96 s (54 atoms, 20 k-points, 6 steps) on 16 vCPUs (AMD EPYC), summing to 3.2 min.", "r²SCAN single point, 5 runs: from 36 s (18 atoms, 225 k-points, cell with vacuum) to 2.8 min (54 atoms, 42 k-points, cell with vacuum) on 16 vCPUs, summing to 7.2 min.", "Together these used 5.2 vCPU-hours.", "These runs were for 4 cuts of its faces together."]}}